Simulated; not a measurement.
{"formula": "ZnTe", "space_group": "F-43m", "property": "phonon-limited carrier mobility", "of": {"carriers": "electrons"}, "method": {"name": "Iterated Boltzmann equation with all phonons and electron–phonon matrix elements in PBEsol at the structure given, dipoles and quadrupoles included, on bands that our own script fitted to HSE06's, with spin–orbit coupling in the bands but not in the permittivities", "program": "ABINIT 10.8.3, and our DFT code for HSE06's bands", "known_error": "It leaves out defects, dopants and two-phonon scattering, and in our tests on ten mobilities it gave 0.7 to 3.2 times the measured value, and typically 1.7 times."}, "notes": ["The remaining notes are on the crystal's structure and ground state.", "The gap in r²SCAN+rVV10 is typically 20 to 30% too narrow, by our tests.", "With spin–orbit coupling a gap in r²SCAN+rVV10 is usually too narrow, so it needn't be nearer the real one than the gap without."], "caution": "Some of these results are doubtful; see the notes after them.", "structure": {"cell": {"a": 6.082}, "sites": [["Zn", "4a", 0, 0, 0], ["Te", "4c", 0.25, 0.25, 0.25]], "relaxed_in": "r²SCAN+rVV10", "starting_structure": "a calculated one from the Materials Project"}, "values": {"drift_mobility_300K_cm2_per_V_s": 1300, "weighted_mobility_300K_cm2_per_V_s": 54, "diffusion_coefficient_300K_cm2_per_s": 34, "momentum_relaxation_time_300K_fs": 95, "acoustic_branches_share_of_resistance_to_nearest_5_percent": 5, "conductivity_mass_300K_in_electron_masses": 0.13, "density_of_states_mass_of_all_valleys_300K_in_electron_masses": 0.12, "effective_density_of_states_300K_1e19_per_cm3": 0.1, "modelled_seebeck_coefficient_at_1e18_per_cm3_300K_microvolt_per_K": -200, "modelled_highest_power_factor_300K_microwatt_per_cm_K2": 8.7, "electronic_permittivity": 7.5, "static_permittivity": 10.0, "highest_phonon_energy_meV": 26}, "measured": ["The measured electron mass is 0.13 mₑ (quoted by Karazhanov et al., arXiv:cond-mat/0608107, 2006).", "The measured static permittivity is 10.1, at 300 K (quoted by Li, Journal of Physical and Chemical Reference Data, 1984).", "The measured electronic permittivity is 7.28, at 300 K, from the refractive index (quoted by Li, Journal of Physical and Chemical Reference Data, 1984).", "A static permittivity can change greatly with temperature where a phonon is soft."], "ground_state": {"method": "r²SCAN+rVV10", "program": "our DFT code", "energy_above_hull_meV_per_atom": 0, "magnetic_order": "none"}, "notes_on_the_results": {"notes": ["The electrons lie in one valley at Γ. The band's next minimum is 0.38 eV further from the gap, in four valleys at L.", "The permittivities are PBEsol's, with its gap widened by 1.10 eV, as much as HSE06 widens it between PBEsol's edges. 1/ε∞ − 1/ε₀, together with the polar phonons' energy, sets how strongly those of long wavelength scatter. At shorter wavelengths the scattering keeps more of PBEsol's own screening.", "The Seebeck coefficient and the power factor are from a model with these carriers alone, in which the conductivity is a power of the energy, fitted to the Boltzmann equation's solution. The power factor is the highest within the doping that the model covers, at about 2 × 10¹⁸ per cm³. The model leaves out scattering by dopants, screening by their carriers, and phonon drag. In our tests on 19 samples of seven crystals, within the doping that it covers, it gave 0.3 to 1.4 times the measured Seebeck coefficients, and typically 0.8 times. It gave 1.2 to 6 times four measured power factors. With a third as many wavevectors the power factor is 11% higher.", "With PBEsol's own bands (conductivity mass 0.086 mₑ) and electronic permittivity (9.3), the mobility would be about 2.5 times as high. With a third as many wavevectors for the carriers, the mobility is 8% higher.", "PBEsol's direct gap at the edge is only 0.92 eV, so it mixes the valence and conduction states too much, which tends to make the mobility too high.", "The remaining notes are on the crystal's structure and ground state.", "The crystal's relaxation began in space group P3_1 with 6 atoms in the primitive cell, and ended within 0.03 Å of the higher symmetry of space group F-43m."]}, "run_times": {"this_property": ["ABINIT, PBEsol search for band valleys with its ground state (2 atoms, bands with spin–orbit coupling): 3.1 min on 32 vCPUs (AMD EPYC).", "ABINIT, PBEsol DFPT electron–phonon coupling with its ground state and iterative Boltzmann mobilities (2 atoms, 4×4×4 q-mesh, k-meshes up to 134×134×134 near the band edge, bands with spin–orbit coupling): 49 min on 32 vCPUs (Intel Xeon)."]}}